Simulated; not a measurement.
{"material": "amorphous Si₅₄Hf₂₅Nb₁₃Ga₈ oxide", "family": "optical oxide films and glasses", "design": {"base": "Si", "second": "Nb", "second_percent": 13, "third": "Ga", "third_percent": 8, "fourth": "Hf", "fourth_percent": 25}, "nominal_atomic_percent": {"Ga": 2.64, "Hf": 8.26, "Nb": 4.3, "O": 66.94, "Si": 17.85}, "method": "One cell of this glass, which learned potentials quenched from the melt and DFT then relaxed. One cell's values scatter about the glass's. Springs kept the hot anions from pairing. So fast a quench leaves more disorder than a real glass has, and the composition may really crystallise or unmix. VASP then calculated the cells in r²SCAN+rVV10 at one k-point, without spin. A cell counts as relaxed if no force is over 0.15 eV/Å. A learned potential proposes how the ions follow a strain or a field, and directions in which it slides are pinned. That can leave one cell's modulus a fifth too high. The moduli are Voigt's averages, an upper bound. Neighbours are counted within 1.32 times the cation's usual distance to its three nearest anions, and their means are over the cations. The mean bond length averages each kind of bond's median. The formation energy is from the elements' crystals and molecules, whose runs had their own cutoff and k-meshes, with no correction. The electrons' responses are plain r²SCAN's. The spectrum is of independent electrons on a finer mesh, with the empty bands raised by HSE06's shift. Tauc's line is fitted where α is 30,000 to 200,000 per cm, and no gap is given where it ends well below the cells' lowest transitions. The index is at 633 nm, from ε∞ in a finite field, with that spectrum's dispersion.", "check_against_measurements": {"summary": "Against measurements on dense films and bulk glasses of oxides and oxynitrides, this method's mean error, and its root-mean-square error in a change, were: density 1% low and 5% (45 cases); Young's modulus 18% low and 21% (29 cases); index 1% high and 3% (34 cases); dielectric constant κ 3% low and 37% (76 cases); Tauc gap 13% low and 23% (31 cases, and 1 with no value). Over amorphous materials of all sorts, they were 1% high and 2% for 50 bond lengths, and 1% high and 13% for 53 coordination numbers. No formation energy or thermal conductivity was compared.", "properties": {"density": {"bar": "met", "least_change_taken_as_resolved": "12%"}, "Young's modulus": {"bar": "missed, with an error in a change of 21% (23% among films), against a bar of 11% and 64% for predicting no change", "least_change_taken_as_resolved": "26%"}, "refractive index": {"bar": "missed, with an error in a change of 4.1% among films, against a bar of 3.5% and 19% for predicting no change", "least_change_taken_as_resolved": "7%"}, "dielectric constant κ": {"bar": "missed, with an error in a change of 37% (45% among films), against a bar of 15% and 90% for predicting no change", "least_change_taken_as_resolved": "57%"}, "Tauc gap": {"bar": "missed, with an error in a change of 23%, against a bar of 9% and 39% for predicting no change", "least_change_taken_as_resolved": "26%"}, "mean bond length": {"bar": "missed, with an error in a change of 2.7% among films, against a bar of 2% and 22% for predicting no change", "least_change_taken_as_resolved": "4%"}, "mean coordination number": {"bar": "missed, with an error in a change of 13% (15% among films), against a bar of 10% and 69% for predicting no change", "least_change_taken_as_resolved": "17%"}}}, "atoms_in_the_cell": {"Ga": 3, "Hf": 8, "Nb": 5, "O": 69, "Si": 18}, "density_g_per_cm3": 4.384, "youngs_modulus_gpa": 69.715, "mean_coordination": 4.471, "mean_bond_length_angstrom": 1.804, "formation_energy_ev_per_atom": -3.006, "static_dielectric_constant": 9.295, "refractive_index": 1.764, "tauc_gap_ev": 4.578, "bulk_modulus_gpa": 45.632, "shear_modulus_gpa": 27.99, "electronic_dielectric_constant": 3.032, "hse06_gap_between_levels_at_gamma_ev": 3.757, "failures": [], "structure_from_the_learned_potential": {"cubic_cell_side_angstrom": 11.25, "positions_angstrom": {"Ga": [[4.287, 10.628, 2.313], [5.24, 9.397, 10.419], [9.664, 5.928, 0.171]], "Hf": [[11.155, 10.228, 0.074], [8.118, 8.88, 0.394], [5.055, 1.913, 3.876], [8.363, 2.133, 5.643], [0.277, 3.128, 0.078], [7.19, 11.072, 8.595], [6.235, 6.176, 0.76], [6.74, 3.023, 8.123]], "Nb": [[2.305, 7.727, 9.179], [4.909, 6.062, 8.485], [1.017, 8.124, 4.169], [10.513, 5.891, 7.876], [9.04, 9.751, 5.542]], "O": [[9.125, 6.386, 6.611], [3.499, 4.492, 0.7], [7.905, 8.362, 2.291], [10.599, 1.401, 0.456], [5.68, 0.113, 3.021], [4.934, 8.827, 6.033], [7.545, 9.494, 6.99], [2.993, 8.256, 4.109], [10.024, 5.802, 9.607], [8.103, 3.638, 6.894], [0.052, 4.261, 7.389], [5.985, 1.345, 9.338], [9.453, 1.629, 2.79], [3.995, 8.117, 9.765], [3.583, 9.282, 1.43], [2.674, 6.864, 1.332], [9.315, 5.601, 4.118], [5.875, 5.957, 2.694], [1.372, 8.724, 5.927], [9.122, 11.217, 8.8], [5.542, 9.792, 8.393], [7.768, 10.084, 4.222], [6.017, 8.199, 0.347], [4.625, 2.413, 1.909], [3.239, 6.609, 7.848], [0.89, 3.05, 9.512], [0.556, 7.126, 8.031], [7.814, 3.401, 9.679], [8.054, 6.775, 0.084], [2.144, 6.067, 10.162], [9.236, 10.684, 1.097], [4.65, 6.434, 4.966], [10.997, 10.226, 7.248], [7.842, 7.746, 4.871], [4.857, 3.919, 4.172], [1.518, 8.726, 11.024], [8.017, 1.836, 0.582], [2.062, 9.399, 8.307], [9.971, 8.668, 10.946], [5.265, 5.77, 10.244], [9.607, 3.968, 0.222], [5.565, 8.571, 3.599], [7.116, 10.123, 10.396], [10.881, 1.627, 7.735], [0.533, 6.323, 3.981], [2.036, 2.548, 7.085], [0.934, 4.85, 0.747], [0.322, 11.12, 9.639], [3.888, 2.342, 10.546], [10.164, 2.767, 5.023], [3.06, 0.575, 3.042], [1.077, 8.655, 2.365], [7.189, 1.262, 7.144], [6.949, 2.155, 4.38], [4.34, 10.983, 10.683], [10.482, 8.949, 4.579], [10.878, 3.957, 2.817], [1.139, 11.025, 1.44], [6.203, 7.278, 7.773], [2.075, 0.008, 6.434], [3.661, 0.949, 8.307], [6.951, 5.321, 5.084], [5.279, 4.385, 7.82], [4.118, 1.535, 5.678], [2.04, 2.273, 1.147], [10.308, 6.38, 1.79], [0.743, 1.67, 3.356], [7.054, 4.339, 0.766], [9.305, 0.234, 5.722]], "Si": [[8.292, 6.18, 5.205], [1.725, 1.001, 2.268], [2.253, 8.433, 1.219], [3.047, 1.275, 6.827], [4.414, 1.036, 9.738], [5.568, 5.322, 4.162], [1.354, 9.934, 6.97], [7.174, 8.669, 3.638], [2.321, 5.57, 0.432], [8.046, 3.365, 0.016], [0.692, 2.85, 7.907], [10.636, 0.155, 8.368], [3.629, 2.874, 0.804], [9.234, 1.047, 1.291], [10.627, 2.505, 3.542], [4.477, 8.002, 4.688], [10.573, 5.538, 3.114], [6.027, 8.796, 7.216]]}}, "structure_relaxed_by_dft": {"cubic_cell_side_angstrom": 11.202, "positions_angstrom": {"Ga": [[4.34, 10.526, 2.342], [5.192, 9.357, 10.374], [9.625, 5.866, 0.18]], "Hf": [[11.116, 10.203, 0.074], [8.096, 8.843, 0.371], [5.07, 1.905, 3.848], [8.351, 2.165, 5.638], [0.282, 3.071, 0.087], [7.149, 11.037, 8.55], [6.216, 6.162, 0.771], [6.715, 3.05, 8.104]], "Nb": [[2.273, 7.712, 9.114], [4.851, 6.074, 8.481], [0.988, 8.084, 4.131], [10.452, 5.876, 7.842], [8.989, 9.72, 5.5]], "O": [[9.063, 6.398, 6.59], [3.476, 4.474, 0.738], [7.865, 8.256, 2.256], [10.535, 1.335, 0.453], [5.739, 0.112, 3.002], [4.885, 8.817, 5.988], [7.494, 9.472, 6.936], [2.963, 8.276, 4.037], [9.968, 5.708, 9.562], [8.11, 3.676, 6.906], [0.086, 4.279, 7.345], [5.936, 1.356, 9.282], [9.457, 1.597, 2.823], [4.016, 8.031, 9.674], [3.575, 9.245, 1.397], [2.643, 6.832, 1.337], [9.247, 5.55, 4.109], [5.84, 5.954, 2.708], [1.378, 8.652, 5.897], [9.085, 11.168, 8.76], [5.496, 9.774, 8.344], [7.757, 10.037, 4.153], [5.988, 8.182, 0.367], [4.643, 2.374, 1.876], [3.189, 6.592, 7.773], [0.895, 3.017, 9.47], [0.52, 7.144, 8.038], [7.758, 3.363, 9.693], [8.028, 6.745, 0.043], [2.176, 6.039, 10.099], [9.181, 10.592, 1.156], [4.589, 6.426, 4.941], [10.965, 10.192, 7.202], [7.765, 7.704, 4.842], [4.781, 3.897, 4.145], [1.528, 8.697, 10.948], [7.958, 1.798, 0.649], [2.087, 9.394, 8.258], [9.944, 8.655, 10.846], [5.237, 5.729, 10.242], [9.571, 3.901, 0.263], [5.517, 8.579, 3.557], [7.083, 10.092, 10.343], [10.823, 1.639, 7.682], [0.533, 6.27, 3.991], [2.037, 2.548, 7.018], [0.9, 4.828, 0.694], [0.351, 11.094, 9.591], [3.84, 2.352, 10.483], [10.176, 2.765, 5.05], [3.104, 0.542, 3.055], [1.023, 8.614, 2.317], [7.178, 1.296, 7.115], [6.954, 2.208, 4.347], [4.291, 10.945, 10.631], [10.434, 8.895, 4.547], [10.86, 3.922, 2.815], [1.159, 10.976, 1.451], [6.158, 7.252, 7.731], [2.075, 0.008, 6.34], [3.608, 0.937, 8.26], [6.88, 5.283, 5.092], [5.254, 4.408, 7.797], [4.156, 1.512, 5.655], [2.042, 2.255, 1.174], [10.256, 6.346, 1.8], [0.79, 1.642, 3.391], [7.038, 4.327, 0.839], [9.268, 0.247, 5.668]], "Si": [[8.226, 6.144, 5.196], [1.764, 0.978, 2.293], [2.236, 8.403, 1.209], [3.04, 1.268, 6.768], [4.368, 1.042, 9.682], [5.506, 5.3, 4.157], [1.366, 9.891, 6.91], [7.136, 8.617, 3.592], [2.305, 5.546, 0.421], [7.999, 3.326, 0.077], [0.7, 2.851, 7.857], [10.599, 0.162, 8.325], [3.622, 2.86, 0.803], [9.184, 1.003, 1.337], [10.628, 2.483, 3.567], [4.426, 7.991, 4.645], [10.524, 5.498, 3.124], [5.98, 8.771, 7.17]]}}, "run_times": ["melt and quench on the learned potential PET-MAD-S 1.6 (with VASP's single points, to correct its pressure), 6 runs (97 to 103 atoms): 6,272 to 8,797 s each on 4 vCPUs (AMD EPYC).", "r²SCAN+rVV10 relaxation in VASP, 6 runs (97 to 103 atoms): 492 to 1,866 s each on 16 vCPUs (AMD EPYC).", "r²SCAN response to a field in VASP, 4 runs (97 to 103 atoms): 1,093 to 3,290 s each on 16 vCPUs (AMD EPYC, Intel Xeon).", "r²SCAN+rVV10 force constants in VASP, 4 runs (97 to 103 atoms): 1,293 to 1,728 s each on 16 vCPUs (AMD EPYC).", "r²SCAN+rVV10 elastic constants in VASP, 6 runs (97 to 103 atoms): 1,619 to 4,148 s each on 16 vCPUs (AMD EPYC).", "HSE06 levels in VASP, 4 runs (97 to 103 atoms): 174 to 272 s each on 16 vCPUs (AMD EPYC, Intel Xeon).", "r²SCAN optical spectrum in VASP, 4 runs (97 to 103 atoms): 524 to 969 s each on 16 vCPUs (AMD EPYC).", "r²SCAN response to a field in VASP (again, by damped steps, as the Born charges had missed their sum rule), 2 runs (97 to 99 atoms): 1,664 to 2,265 s each on 16 vCPUs (AMD EPYC, Intel Xeon)."]}